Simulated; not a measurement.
{"formula": "SrSnF6", "space_group": "Fm-3m", "property": "point defect", "of": {"defect": "F vacancy"}, "method": {"name": "HSE06 supercell at one k-point, with the atoms held where r²SCAN left them after a search in PBEsol, and corrected for its size", "program": "VASP 6.6.1, with our DFT code for the band gap and the permittivities, and pydefect 0.10.1 for the correction", "known_error": "Seven anion vacancies' levels were 0.5 eV from measured ones on average."}, "notes": ["Charges from +1 to −1 were calculated, in a supercell of 48 atoms whose images lie 10.7 Å apart. There, at one mean-value k-point, away from Γ, VASP relaxed seven defect structures with PBEsol, and then, with r²SCAN, the best at each charge that the defect held. A relaxation stops, often at its first step in the second functional, once it is predicted to gain under 4 meV more in the first or 8 meV in the second, and that gain is counted. One that runs out of steps may have up to 50 meV left. The size correction (after Kumagai and Oba) uses a static permittivity of 4.3.", "VASP then ran HSE06 on three of the defect's structures and on the perfect cell, with the atoms held. Those are the states that were stable in r²SCAN or might become so, and the hybrid hasn't tested any other charge. The valence-band top is the perfect cell's highest level, moved by r²SCAN's step from its k-point to the true top, and the gap of 8.1 eV is HSE06's by our DFT code. These values leave out spin–orbit coupling, which hardly changes the ground state's gap.", "The remaining notes are on the crystal's structure and ground state.", "The gap of a halide in r²SCAN is typically 25 to 35% too narrow, by our tests."], "caution": "Some of these results are doubtful; see the notes after them.", "values": {"host_band_gap_eV": 8.1, "stable_charges": [1, 0, -1], "transition_levels": [{"charges": "+1/0", "above_valence_band_eV": 5.28, "below_conduction_band_eV": 2.82}, {"charges": "0/-1", "above_valence_band_eV": 6.33, "below_conduction_band_eV": 1.76}]}, "structure": {"cell": {"a": 8.756}, "sites": [["Sr", "4a", 0, 0, 0], ["Sn", "4b", 0.5, 0.5, 0.5], ["F", "24e", 0.275, 0, 0]], "relaxed_in": "r²SCAN", "starting_structure": "a calculated one, made by putting other elements into a structure from the Materials Project or the Crystallography Open Database and relaxing it with the learned potential PET-OMat"}, "ground_state": {"method": "r²SCAN", "program": "our DFT code", "energy_above_hull_meV_per_atom": 16, "magnetic_order": "none"}, "notes_on_the_results": {"notes": ["As the Fermi level rises through the gap, the defect's charge goes from +1 to 0, then −1. (+1/0) lies 5.28 eV above the valence-band top and 2.82 eV below the conduction-band bottom. (0/−1) lies 6.33 eV above the valence-band top and 1.76 eV below the conduction-band bottom.", "Counting from the valence-band top, the study from r²SCAN's energies, in the same gap, has (+1/0) at 5.16 eV; (0/−1) at 6.32 eV.", "At a charge of +1, its nearest Sn (at first 1.97 Å away) moves about 0.15 Å outwards. At a charge of 0, with one unpaired electron and 57% of the atoms' spin on one Sn, its nearest Sn (at first 1.97 Å away) moves about 0.15 Å inwards. At a charge of −1, its nearest Sn (at first 1.97 Å away) moves about 0.45 Å inwards.", "HSE06 often makes so wide a gap too narrow, by a few tenths of an eV or, in the widest, by over 2 eV, so levels may lie further from one edge or both than is given, and one just inside the true gap may be missed.", "The remaining notes are on the crystal's structure and ground state.", "The crystal lies 16 meV per atom above another structure of this formula, one from our own calculations in space group P4_2/m."]}, "run_times": {"this_property": ["Our DFT code, HSE06 single point (8 atoms, 3×3×3 k-mesh): 7 s on 16 vCPUs (AMD EPYC).", "Our DFT code, r²SCAN single point with band energies (8 atoms, 5×5×5 k-mesh, bands at 4 k-points): 7 s on 4 vCPUs (AMD EPYC).", "Our DFT code, r²SCAN DFPT Γ-point phonons, permittivity and Born charges with their ground state (8 atoms, 4×4×4 k-mesh, further k-points of its own for the field's response): 36 s on 4 vCPUs (AMD EPYC).", "pydefect, finite-size charge corrections, 8 runs: 2 s each on 4 vCPUs (AMD EPYC), summing to 16 s.", "Its runs, timed or not, include those on the perfect crystal, and the semilocal search for the defect's structures."]}}